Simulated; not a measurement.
{"formula": "MgCoMn3O8", "space_group": "C2/m", "property": "infrared spectrum", "method": {"name": "r²SCAN+U (U = 2.3 eV on Co and 1.7 eV on Mn), from the harmonic vibrations at Γ and the Born charges, with those charges from Berry phases, and with the electronic permittivity in PBEsol+U (U = 3.32 eV on Co and 3.9 eV on Mn)", "program": "dft", "known_error": "In our tests of r²SCAN on 200 measured infrared and Raman lines of 41 crystals, half of the frequencies were within 1.6% and nine in ten within 7%, soft ones worst, but no intensity was compared with a measurement; none of those tests was on a magnet."}, "notes": ["By symmetry, the optical modes are 7Ag + 5Bg, seen in Raman spectra alone; and 10Au + 14Bu, seen in infrared spectra alone.", "Only a few kinds of bond are examined in naming a mode's motion, so it may also stretch others.", "The lines are at their harmonic, transverse frequencies, and a negative one is imaginary. Stability away from Γ wasn't calculated. Intensities are areas, averaged over directions and for a mole of the formula as it's written. A relative one has the largest as 100, and is null where symmetry forbids the line. Brackets give the direction of the field that is absorbed. Only the main shares of the kinetic energy are given.", "The remaining notes are on the crystal's structure and ground state.", "In our tests on oxides, the gap in r²SCAN with a U missed measured ones by 0.5 eV on average, and was about as often too wide as too narrow.", "r²SCAN+U can choose the wrong magnetic order, or give one to a crystal that really has none."], "caution": "Some of these results are doubtful; see the notes after them.", "values": {"infrared_active_lines": 24, "strongest_line_cm-1": null}, "structure": {"cell": {"a": 10.136, "b": 5.748, "c": 5.691, "beta": 122.15}, "sites": [["Mg", "2a", 0, 0, 0], ["Co", "2b", 0, 0.5, 0], ["Mn", "2d", 0, 0.5, 0.5], ["Mn", "4e", 0.25, 0.25, 0], ["O", "4i", 0.2351, 0, 0.2021], ["O", "4i", 0.2796, 0, 0.807], ["O", "8j", 0.0293, 0.2644, 0.772]], "relaxed_in": "r²SCAN+U (U = 2.3 eV on Co and 1.7 eV on Mn)", "starting_structure": "a calculated one from the Materials Project"}, "ground_state": {"method": "r²SCAN+U", "program": "dft", "energy_above_hull_meV_per_atom": 126, "magnetic_order": "ferrimagnetic"}, "notes_on_the_results": {"notes": ["HSE06 gave no electronic permittivity. In HSE06 the crystal doesn't keep its magnetic order. So PBEsol stood in for HSE06, with a U of 3.32 eV on Co and 3.9 eV on Mn. In our tests PBEsol+U's value was 8 to 34% above HSE06's in seven magnets, and 81% in one with a narrow gap, so it doesn't compare well with another crystal's in HSE06. In r²SCAN+U the least direct gap is only 0.27 eV, under our limit of 0.3 eV, below which the response to a field may not be converged. So the spectrum's numbers are only as calculated, and the instability is unsure too. None but the number of lines counts as a value.", "The second strongest line, at 495 cm⁻¹, is 82% as strong as the strongest, so a small error could make them change places.", "The Born charges, as means over directions and each element's atoms, are 2.24 for Mg, 2.64 for Co, 3.72 for Mn and −2.01 for O. A line's dipole needn't follow from the mean Born charges, since their principal values run from 1.28 to 2.82 for Mg, from 1.36 to 5.07 for Co, from 1.55 to 6.97 for Mn and from −3.21 to −0.60 for O.", "An imaginary frequency means that in r²SCAN+U the crystal would distort along that vibration. Moving the atoms along the vibration at 129i cm⁻¹ would lower the space group to P-1.", "The highest longitudinal wave lies at 666 cm⁻¹.", "The remaining notes are on the crystal's structure and ground state.", "Another structure of this formula, one from the Materials Project in space group R-3m, lies 69 meV per atom below the crystal."]}, "run_times": {"this_property": ["r²SCAN+U finite-difference Γ-point phonons with their ground state (13 atoms, 300 k-points, spin-polarised): 25 min on 16 vCPUs (Intel Xeon).", "r²SCAN+U single point with Berry-phase polarisation, 24 runs (13 atoms, 7×7×7 k-mesh, spin-polarised): 24 s to 1.7 min each on 16 vCPUs (Intel Xeon), summing to 22 min.", "HSE06 single point (13 atoms, 60 k-points, spin-polarised): 2.4 min on 16 vCPUs (Intel Xeon).", "PBEsol+U single point, 11 runs (13 atoms, spin-polarised): from 10 s to 22 s (both of those: 48 k-points, light settings) on 4 vCPUs (Intel Xeon), summing to 3.1 min.", "PBEsol+U single point (13 atoms, 300 k-points, spin-polarised): 11 s on 16 vCPUs (Intel Xeon).", "PBEsol+U search for the lowest filling of the orbitals, 2 runs (13 atoms, 16 k-points, spin-polarised, light settings): 16 s to 1.8 min each on 4 vCPUs (Intel Xeon).", "PBEsol+U single point with band energies, 2 runs (13 atoms, 300 k-points, spin-polarised): 14 s (bands at 5 k-points) and 27 s (bands at 243 k-points) on 16 vCPUs (Intel Xeon).", "PBEsol+U DFPT permittivity and Born charges with their ground state (13 atoms, 300 k-points, further k-points of its own for the field's response, spin-polarised): 4.5 min on 16 vCPUs (Intel Xeon).", "Together these used 15 vCPU-hours."]}}